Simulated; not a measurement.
{"formula": "HoRhSi", "space_group": "Pnma", "property": "Bader charges", "method": {"name": "r²SCAN, with Bader's analysis of the density", "program": "our DFT code", "known_error": "In our tests on ten compounds of lanthanides with 4f in the core, our DFT code's charge on the lanthanide was 0.03 to 0.08 e higher than VASP's, and no other element's differed by more."}, "notes": ["A Bader charge is not an oxidation state: in a salt it's usually smaller, and in an alloy it also counts how the atoms share the space.", "Our own script averages the atoms' charges, and gives any maximum of the density on a bond between two like atoms of a non-metal or metalloid to those atoms.", "Electrons between the atoms, as in an electride, count as an atom's unless the density has a maximum there.", "The remaining notes are on the crystal's structure and ground state.", "Ho is calculated as trivalent, with its 4f electrons held in the core, so their moment and levels are left out. Its PAW file is pslibrary's, regenerated with an added f projector that was set by agreement with VASP."], "structure": {"cell": {"a": 6.851, "b": 4.219, "c": 7.329}, "sites": [["Ho", "4c", 0.0015, 0.25, 0.1905], ["Rh", "4c", 0.3474, 0.25, 0.9317], ["Si", "4c", 0.2038, 0.25, 0.6046]], "relaxed_in": "r²SCAN", "starting_structure": "a calculated one from the Materials Project"}, "values": {"mean_charges_e": {"Ho": 1.57, "Rh": -1.25, "Si": -0.33}, "mean_basin_volumes_Å3": {"Ho": 15.3, "Rh": 20.7, "Si": 16.9}}, "ground_state": {"method": "r²SCAN", "program": "our DFT code", "energy_above_hull_meV_per_atom": 0, "magnetic_order_without_4f_moments": "none"}, "run_times": {"this_property": ["Our DFT code, r²SCAN single point with Bader charges (12 atoms, 400 k-points): 55 s on 4 vCPUs (AMD EPYC)."]}}